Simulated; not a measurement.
{"film": "hydrogenated amorphous silicon carbonitride (SiCN:H) with 39% H", "guest": "Ge", "method": "Plane-wave PAW DFT in our DFT code, at Γ, in fixed periodic cells with one added atom of the guest. Many starts were proposed by a learned potential, and r²SCAN found every structure here, with a cutoff of 330 eV, coarse grids and a held total spin. Energies are single points at those structures, with a free spin and the program's search for lower electronic states, in r²SCAN, r²SCAN+rVV10 and PBEsol at 570 eV, and in HSE06 and DD-PBE0 at 510 eV. (The cutoffs are smooth, and the program's warnings quote their upper ends, 10% higher.) Another method may prefer another site, spin or path than r²SCAN's. DD-PBE0 is PBE0 with 1/ε∞ of exact exchange, here 0.3. A full shell with a wide gap was tested for a magnetic state only in r²SCAN. There is no spin–orbit coupling, and no thermal or zero-point term. A cell's highest filled and lowest empty Kohn–Sham levels are given where they lie at the guest, shifted for its images, which can put them outside the gap.", "cells": "The film is modelled by 5 periodic cells, with no surface, which were chosen from 12 for a low energy and a wide gap. Each was built from chosen groups, with no dangling bond, by Wooten, Winer and Weaire's bond switching on our own rough springs, at a chosen 1.9 g/cm³, so its chemistry is assumed, and a deposited film has more defects. The learned potential PET-MAD-S 1.6 then relaxed each, with or without a brief anneal, and kept whichever of 50 or more local disturbances lowered it, and r²SCAN+rVV10 relaxed it to zero stress. This record uses 4 of them.", "check_against_measurements": "We found no measured energy of solution or charge level to check these against. Ten ions' bonds in silica, two silicate glasses and As₂Se₃ were a mean of 3.7% from those in X-ray absorption, and mostly too long, which missed our mark of 3%. The measured ions have compensating charges nearby, which these lack, and six are in a glass of another composition.", "known_errors": "Cells scatter by a median 0.14 eV, and in 10 trials another seed's first search moved the stablest energy by a mean of 0.15 eV (each about 6% of a typical one), and at worst by 0.65 eV. In cells four times as large, 9 energies at charge +1 moved by a mean of 0.02 eV (about 1%), 16 at +2 by 0.10 eV (2%), and 10 at higher charges by 0.25 eV (5%), and at worst by 0.53 eV. About a tenth of charged sites have a potential that is centred away from the guest, and can be further off. VASP's r²SCAN, at the same structures, differed from 21 energies of solution by a mean of 0.04 eV (1.5%). A search twice as hard found a site over 0.1 eV lower for 16 of 81 charges, and ended that much higher for 3. Real films have rarer and deeper sites, and other defects, than a few small cells do, and their density may differ.", "film_alone": {"atoms_in_a_cell": {"Si": 36, "N": 22, "C": 28, "H": 54}, "density_g_per_cm3": 1.89, "r²SCAN_permittivity_at_Γ_as_a_median_of_three_cells": {"static": 4.92, "optical": 3.31}, "gap_at_Γ_eV": {"r²SCAN": 4.04, "r²SCAN+rVV10": 3.95, "PBEsol": 3.52, "HSE06": 4.76, "DD-PBE0": 5.89}}, "definitions": "An energy of solution is that of moving one atom from its own crystal (diamond-type Ge, relaxed in each semilocal method on a dense mesh), or from the vacuum, to the lowest site found in a cell. Any electrons go to or from the middle of that method's gap. A real contact sets another Fermi level, and each eV higher adds the charge × 1 eV, so a negative energy needn't mean that the metal dissolves. A charge is the whole cell's, and needn't be the guest's oxidation state. Its images are corrected by Kumagai and Oba's scheme. Charges from 0 to +3 were tried. A learned potential relaxed over 100 starts in a cell, in its voids and its bonds, and at each charge r²SCAN relaxed the lowest few and some others. The guest replaces no atom, so a slow reaction with the film could end lower. A charge has values only if r²SCAN leaves no loose electron, hole or spin in the film in at least half of the cells, though the film's own bonds may take up or give a pair of electrons. A level under 0 or over the gap lies in a band. Two of the film's atoms count as bonded up to 0.33 Å over their covalent radii's sum, unless both are Si, Ge, B or P and they share two or more N, O or C neighbours. A bond is listed as broken or made only if their distance also changes by over 0.5 Å, and a metal's contacts with metals, Si or Ge aren't listed.", "stablest_charge_at_mid-gap": {"r²SCAN": "0", "r²SCAN+rVV10": "0", "PBEsol": "0", "HSE06": "0", "DD-PBE0": "0"}, "its_mean_energy_of_solution_eV": {"from_its_crystal": {"r²SCAN": 1.21, "r²SCAN+rVV10": 1.1, "PBEsol": 1.13}, "from_the_free_atom": {"r²SCAN": -2.67, "r²SCAN+rVV10": -2.96, "PBEsol": -3.02, "HSE06": -2.45, "DD-PBE0": -2.46}}, "references'_moments_μB": {"the_free_atom": 2.0}, "mean_charge_levels_over_the_valence_edge_eV": {"r²SCAN": {"+2/0": 0.66}, "r²SCAN+rVV10": {"+2/0": 0.66}, "PBEsol": {"+2/0": 0.61}, "HSE06": {"+2/0": 1.23}, "DD-PBE0": {"+2/0": 1.83}}, "methods_agree_on": {"the_stablest_charge": true, "the_sign_from_its_crystal": true, "the_sign_from_the_free_atom": true}, "by_charge": {"0": {"mean_from_its_crystal_eV": {"r²SCAN": 1.21, "r²SCAN+rVV10": 1.1, "PBEsol": 1.13}, "mean_from_the_free_atom_eV": {"r²SCAN": -2.67, "r²SCAN+rVV10": -2.96, "PBEsol": -3.02, "HSE06": -2.45, "DD-PBE0": -2.46}, "r²SCAN_lowest_sites": {"cell 1": {"from_its_crystal_eV": 1.52, "film's_bonds_changed": {"broken": {"N–H": 1}}, "neighbours_Å": "H 1.59, N 1.93, N 2.24", "guest's_Bader_charge_e": 0.98, "cell's_moment_μB": 0, "highest_filled_level": {"over_the_film's_valence_edge_eV": 0.15, "share_on_the_guest": 0.35}, "atoms_within_3.6_Å_of_the_guest_xyz": "H 0.21 -0.57 1.47; N -0.78 -1.61 -0.72; N 2.08 -0.80 -0.23; H 2.62 0.05 -0.07; H -2.03 0.62 1.93; H -0.96 2.72 -1.11; Si 0.09 -3.08 -0.54; H 1.12 2.84 0.89; Si -1.76 -1.61 -2.13; H -2.25 -1.13 2.01; Si 2.26 -1.33 -1.92; N 1.62 0.03 -2.83; Si 2.41 -2.02 1.02; H -1.03 1.20 -2.93; C -2.18 -0.22 2.60; H -2.55 -0.38 -2.26; C 1.01 -3.23 1.08"}, "cell 2": {"from_its_crystal_eV": 1.17, "film's_bonds_changed": {"broken": {"Si–H": 1, "C–H": 1}}, "neighbours_Å": "H 1.53, H 1.54, C 1.99, Si 2.43", "guest's_Bader_charge_e": 0.85, "cell's_moment_μB": 0, "atoms_within_3.6_Å_of_the_guest_xyz": "H -1.04 -0.98 -0.57; H 0.66 -0.76 1.17; C -1.19 1.39 0.79; Si 1.75 0.55 -1.58; H -1.86 0.76 1.40; H -0.38 -2.95 -0.54; Si -2.38 2.06 -0.53; C 3.19 -0.36 -0.78; H 2.89 -1.41 -0.79; H -2.92 -0.17 -1.57; H -1.03 -2.05 -2.44; H 3.37 -0.07 0.25; C 1.66 2.46 -1.70; Si -0.60 2.78 1.95; H -2.17 -1.29 2.55; N 2.37 2.31 1.42"}, "cell 3": {"from_its_crystal_eV": 1.59, "film's_bonds_changed": {"broken": {"Si–C": 1}}, "neighbours_Å": "H 1.87, C 2.07, Si 2.41", "guest's_Bader_charge_e": 0.42, "cell's_moment_μB": 0, "highest_filled_level": {"over_the_film's_valence_edge_eV": 0.68, "share_on_the_guest": 0.36}, "atoms_within_3.6_Å_of_the_guest_xyz": "H -1.38 -1.07 0.67; C -0.43 1.07 1.72; Si -1.82 0.83 -1.35; H 1.11 1.86 -1.15; H 0.47 0.92 2.32; Si -1.58 -0.32 2.08; H 2.96 0.72 0.10; H 0.99 -2.20 -1.97; C 1.28 2.92 -0.89; N -3.29 0.18 -0.62; H 1.69 2.89 0.13; H 2.70 -1.34 1.59; H 2.33 0.03 2.62; C -1.89 0.04 -3.03"}, "cell 4": {"from_its_crystal_eV": 0.55, "film's_bonds_changed": {"broken": {"Si–C": 1}}, "neighbours_Å": "C 2.09, Si 2.40", "guest's_Bader_charge_e": 0.41, "cell's_moment_μB": 0, "highest_filled_level": {"over_the_film's_valence_edge_eV": 0.48, "share_on_the_guest": 0.37}, "lowest_empty_level": {"over_the_film's_valence_edge_eV": 2.84, "share_on_the_guest": 0.44}, "atoms_within_3.6_Å_of_the_guest_xyz": "C 1.51 0.96 -1.08; Si -0.95 2.04 0.84; H 1.08 -1.05 1.90; H -2.29 0.96 -0.96; Si 2.74 0.07 0.04; C 2.09 -0.63 1.81; H 0.78 -2.70 -0.69; C -2.59 1.42 0.00; H -0.73 0.57 -3.16; H 0.12 -2.41 -2.27; Si 1.44 2.85 -0.92; H -1.25 2.31 2.28; Si 1.71 0.72 -2.97; C 0.97 -2.88 -1.75; C -0.04 3.54 0.02"}}}, "+1": {"mean_from_its_crystal_eV": {"r²SCAN": 2.61, "r²SCAN+rVV10": 2.46, "PBEsol": 2.46}, "mean_from_the_free_atom_eV": {"r²SCAN": -1.26, "r²SCAN+rVV10": -1.6, "PBEsol": -1.69, "HSE06": -1.21, "DD-PBE0": -1.25}, "r²SCAN_lowest_sites": {"cell 1": {"from_its_crystal_eV": 3.01, "charge_correction_in_that_eV": 0.29, "film's_bonds_changed": "none", "neighbours_Å": "N 2.11, N 2.14", "guest's_Bader_charge_e": 0.62, "cell's_moment_μB": 1.0, "guest's_Hirshfeld_moment_μB": 0.66, "highest_filled_level": {"over_the_film's_valence_edge_eV": 0.6, "share_on_the_guest": 0.61}, "lowest_empty_level": {"over_the_film's_valence_edge_eV": 2.29, "share_on_the_guest": 0.52}, "atoms_within_3.6_Å_of_the_guest_xyz": "N -0.99 -1.71 -0.73; N 1.93 -0.88 -0.31; H -1.66 -1.85 0.03; H 2.51 -0.06 -0.13; H -2.12 0.37 1.69; H 0.95 2.77 0.79; H -1.14 2.64 -1.21; Si 2.12 -1.39 -2.02; N 1.48 -0.03 -2.91; Si 2.29 -2.15 0.92; Si 0.00 -3.23 -0.65; H -1.19 1.15 -3.02; Si -1.96 -1.68 -2.27; C -2.36 -0.26 2.55; C 0.86 -3.30 0.98; H -2.72 -0.43 -2.32"}, "cell 2": {"from_its_crystal_eV": 2.99, "charge_correction_in_that_eV": 0.29, "film's_bonds_changed": {"broken": {"Si–H": 1}}, "neighbours_Å": "H 1.53, N 1.97, Si 2.35", "guest's_Bader_charge_e": 0.49, "cell's_moment_μB": 1.0, "guest's_Hirshfeld_moment_μB": 0.55, "lowest_empty_level": {"over_the_film's_valence_edge_eV": 0.98, "share_on_the_guest": 0.42}, "atoms_within_3.6_Å_of_the_guest_xyz": "H 0.21 -0.52 -1.43; N -0.04 1.96 -0.15; Si -1.98 -0.56 1.14; H -0.47 2.28 0.72; H 1.48 -0.51 2.05; H 2.52 -0.67 -0.64; H -0.12 1.19 2.80; Si -1.29 2.32 -1.52; Si 1.71 2.55 -0.42; H -2.40 0.16 -2.05; N 1.78 1.77 -1.98; H -0.55 -1.86 2.57; H -1.65 -2.79 0.17; H -0.99 0.40 -3.08; C -2.50 -2.10 0.18; C -1.83 0.91 -2.61; C -1.36 -1.15 2.80; H -2.77 -1.85 -0.85; C 2.49 -0.38 2.46; N -3.25 0.64 1.30"}, "cell 3": {"from_its_crystal_eV": 2.26, "charge_correction_in_that_eV": 0.22, "film's_bonds_changed": {"broken": {"Si–H": 1, "N–H": 1}, "made": {"Si–N": 1}}, "neighbours_Å": "H 1.54, H 1.54, N 1.86", "guest's_Bader_charge_e": 1.2, "cell's_moment_μB": 1.0, "guest's_Hirshfeld_moment_μB": 0.57, "highest_filled_level": {"over_the_film's_valence_edge_eV": 0.0, "share_on_the_guest": 0.38}, "lowest_empty_level": {"over_the_film's_valence_edge_eV": 1.71, "share_on_the_guest": 0.42}, "atoms_within_3.6_Å_of_the_guest_xyz": "H -0.66 -0.90 -1.06; H -0.86 1.26 0.26; N -0.01 -0.94 1.61; H -2.61 -0.63 0.48; H 2.59 1.19 0.40; H 1.11 2.50 -1.05; H 0.92 2.01 1.95; H -0.15 -3.06 0.18; Si 0.08 -0.06 3.10; Si -0.05 -2.66 1.61; H 0.22 1.92 -2.46; H 2.95 -0.73 1.17; C 0.55 2.82 -1.92; C 0.96 1.60 2.96; N 2.92 -1.33 -1.60"}, "cell 4": {"from_its_crystal_eV": 2.19, "charge_correction_in_that_eV": 0.3, "film's_bonds_changed": {"broken": {"Si–C": 1}}, "neighbours_Å": "C 2.00, Si 2.44", "guest's_Bader_charge_e": 0.52, "cell's_moment_μB": 1.0, "guest's_Hirshfeld_moment_μB": 0.5, "lowest_empty_level": {"over_the_film's_valence_edge_eV": 0.38, "share_on_the_guest": 0.43}, "atoms_within_3.6_Å_of_the_guest_xyz": "C 1.30 0.76 -1.31; H 0.88 -1.37 1.71; Si -1.29 1.97 0.63; C 1.81 -0.80 1.54; Si 2.57 -0.12 -0.25; H -2.48 0.80 -1.17; H 0.58 -2.89 -0.88; C -2.83 1.23 -0.22; Si 1.19 2.67 -1.16; H -1.50 2.16 2.09; C -0.29 3.35 -0.22; H -0.99 0.41 -3.36; H -0.13 -2.57 -2.45; Si 1.45 0.52 -3.23"}}}, "+2": {"mean_from_its_crystal_eV": {"r²SCAN": 3.93, "r²SCAN+rVV10": 3.73, "PBEsol": 3.43}, "mean_from_the_free_atom_eV": {"r²SCAN": 0.05, "r²SCAN+rVV10": -0.33, "PBEsol": -0.72, "HSE06": -0.16, "DD-PBE0": -0.22}, "r²SCAN_lowest_sites": {"cell 1": {"from_its_crystal_eV": 4.21, "charge_correction_in_that_eV": 1.25, "film's_bonds_changed": "none", "neighbours_Å": "N 2.11, N 2.11, N 2.12", "guest's_Bader_charge_e": 1.15, "cell's_moment_μB": 0, "atoms_within_3.6_Å_of_the_guest_xyz": "N 1.74 -1.10 0.47; N 0.94 -0.25 -1.88; N -1.19 -1.75 -0.02; H 2.41 -0.34 0.63; H -1.76 -1.60 0.83; Si 1.84 -1.72 -1.22; H -1.76 0.01 2.21; H -1.50 2.47 -0.31; H -1.68 0.95 -2.19; H 0.63 2.62 1.67; Si -0.24 -0.64 -3.25; Si -2.35 -1.88 -1.45; Si -0.34 -3.37 0.22; Si 1.98 1.27 -2.58; H -3.10 -0.63 -1.50; H 1.59 3.03 -0.84; Si 1.97 -2.30 1.82; N -1.17 -2.02 -2.72"}, "cell 2": {"from_its_crystal_eV": 3.92, "charge_correction_in_that_eV": 1.16, "film's_bonds_changed": {"broken": {"Si–C": 1}, "made": {"Si–N": 1}}, "neighbours_Å": "C 1.97, N 2.22", "guest's_Bader_charge_e": 1.0, "cell's_moment_μB": 0, "lowest_empty_level": {"over_the_film's_valence_edge_eV": 1.47, "share_on_the_guest": 0.43}, "atoms_within_3.6_Å_of_the_guest_xyz": "C -1.22 1.49 0.39; N -1.76 -1.22 -0.56; H 0.26 -1.62 1.57; H 1.32 2.10 0.67; H 1.74 1.49 -1.47; N 0.41 -1.03 -2.49; C -0.61 -1.49 2.23; Si 0.01 2.43 1.33; Si -0.68 -2.17 -1.67; Si -2.13 -1.57 1.16; Si -1.99 1.95 -1.25; H 2.62 -0.39 1.86; Si 0.18 0.64 -3.20; N -1.34 1.28 -2.73; Si -2.96 1.18 1.03; N -0.03 -3.32 -0.51; N 0.01 1.72 2.92; H 2.79 -1.67 -0.95; C 1.68 1.59 -2.56; Si -0.28 -0.01 3.45; N 2.25 -0.16 2.78"}, "cell 3": {"from_its_crystal_eV": 3.82, "charge_correction_in_that_eV": 0.97, "film's_bonds_changed": {"broken": {"Si–C": 1}, "made": {"Si–N": 1}}, "neighbours_Å": "C 2.09, N 2.13, N 2.20, Si 2.50", "guest's_Bader_charge_e": 0.98, "cell's_moment_μB": 0, "lowest_empty_level": {"over_the_film's_valence_edge_eV": 2.22, "share_on_the_guest": 0.42}, "atoms_within_3.6_Å_of_the_guest_xyz": "C 0.70 -0.53 -1.89; N -1.37 -1.53 -0.53; N 0.89 -1.98 0.38; Si 0.15 -2.15 -1.27; H 1.78 -0.36 -1.77; H -1.94 -1.11 -1.26; H -2.50 0.95 0.09; H 1.90 -1.86 0.34; H 0.02 2.52 -1.20; Si 0.38 -2.65 2.01; H 1.00 1.11 3.06; H 3.11 1.09 0.99; H -0.96 2.86 1.72; H 2.16 -1.66 2.18; C -3.03 1.67 -0.52; H -2.64 0.50 2.39"}, "cell 4": {"from_its_crystal_eV": 3.76, "charge_correction_in_that_eV": 1.19, "film's_bonds_changed": {"broken": {"Si–C": 2}}, "neighbours_Å": "C 2.02, N 2.12, C 2.25, Si 2.43", "guest's_Bader_charge_e": 0.74, "cell's_moment_μB": 0, "lowest_empty_level": {"over_the_film's_valence_edge_eV": 1.55, "share_on_the_guest": 0.3}, "atoms_within_3.6_Å_of_the_guest_xyz": "C 0.86 -1.39 1.17; N 1.23 1.29 1.16; C 0.66 0.42 -2.12; Si -1.90 1.51 -0.12; H 0.03 -2.02 1.53; H 0.65 2.02 1.57; Si 2.17 -0.32 -1.58; Si 1.62 -0.11 2.35; Si 0.52 2.30 -2.03; H -2.17 1.88 1.29; C -0.95 2.90 -1.03; Si 2.50 2.09 0.10; C 3.25 0.54 -0.45; H -3.05 0.27 -1.88"}}}}, "charges_with_no_value": {"+3": "In r²SCAN a hole lies in the film, or in a new bond between its anions, in most or all of the cells."}, "doubts": ["Some of these results are doubtful; see the notes after them."], "notes_on_the_results": {"doubts": ["No lower charge than the stablest was tried."]}, "run_times": ["the guest's starting places, by geometry alone, 4 runs: 18 to 22 s each on 4 vCPUs (AMD EPYC, Intel Xeon).", "relaxations with a learned potential, and not DFT, 32 runs (141 atoms): 5 to 32 s each on one shared H100.", "relaxations at each charge, in r²SCAN at the searches' cutoff, in our DFT code, 4 runs (141 atoms): 1,543 to 3,326 s each on 8 vCPUs (AMD EPYC, Intel Xeon).", "single points in r²SCAN, then r²SCAN+rVV10, then PBEsol, with the search for lower states, in our DFT code, 16 runs (140 to 141 atoms): 51 to 260 s each on 8 vCPUs (AMD EPYC, AMD EPYC 9755, Intel Xeon).", "single points in HSE06, then DD-PBE0, with the search for lower states, in our DFT code, 4 runs (140 atoms): 12 to 20 s each on one H200.", "single points in HSE06, then DD-PBE0, with the search for lower states, in our DFT code, 8 runs (141 atoms): 134 to 1,254 s each on 16 vCPUs (AMD EPYC, AMD EPYC 9755, Intel Xeon).", "relaxations of the film with the guest taken out, in r²SCAN at the searches' cutoff, in our DFT code, 4 runs (140 atoms): 274 to 664 s each on 4 vCPUs (Intel Xeon).", "relaxations at each charge, in r²SCAN at the searches' cutoff, in our DFT code (141 atoms): 287 s on 4 vCPUs (Intel Xeon).", "single points in HSE06, then DD-PBE0, with the search for lower states, in our DFT code, 4 runs (141 atoms): 14 to 41 s each on one H100.", "single points in r²SCAN, with the search for lower states, in our DFT code, 2 runs (140 atoms): 73 to 102 s each on 8 vCPUs (AMD EPYC).", "the free atom in r²SCAN, in our DFT code (1 atoms): 193 s on 8 vCPUs (AMD EPYC).", "the free atom in r²SCAN+rVV10, in our DFT code (1 atoms): 156 s on 8 vCPUs (AMD EPYC).", "the free atom in PBEsol, in our DFT code (1 atoms): 48 s on 8 vCPUs (AMD EPYC).", "the free atom in HSE06, in our DFT code (1 atoms): 116 s on 8 vCPUs (AMD EPYC).", "the free atom in DD-PBE0, in our DFT code (1 atoms): 107 s on 8 vCPUs (AMD EPYC).", "the guest's own crystal, relaxed in r²SCAN, in our DFT code (2 atoms): 9 s on 8 vCPUs (AMD EPYC).", "the guest's own crystal, relaxed in r²SCAN+rVV10, in our DFT code (2 atoms): 16 s on 8 vCPUs (AMD EPYC).", "the guest's own crystal, relaxed in PBEsol, in our DFT code (2 atoms): 8 s on 8 vCPUs (AMD EPYC)."]}